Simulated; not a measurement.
{"formula": "La6Si2C", "space_group": "P2_1/c", "property": "magnetic moments under pressure", "method": {"name": "r²SCAN, from cells of slightly less and more volume with the shape and atoms relaxed, at 0 K", "program": "dft", "known_error": "In our tests of r²SCAN on three strongly magnetic metals, the net moment's fall with pressure was within 12% of the measured one in two of them, but three times too small in YFe₂, and in 29 crystals whose d ln m/d ln V was 1 or more, another meta-GGA found no magnetic order in half, and typically differed by a factor of two in the rest."}, "notes": ["The remaining notes are on the crystal's structure and ground state.", "r²SCAN can give a metal moments that are too large, or that the real one lacks, and can choose the wrong order."], "caution": "Some of these results are doubtful; see the notes after them.", "values": {"log_moment_slope_with_log_volume": 1.21, "hydrostatic_bulk_modulus_GPa": 35.2}, "structure": {"cell": {"a": 6.676, "b": 8.016, "c": 11.963, "beta": 121.92}, "sites": [["La", "4e", 0.1219, 0.0293, 0.2435], ["La", "4e", 0.2014, 0.6941, 0.0555], ["La", "4e", 0.3798, 0.1599, 0.0537], ["Si", "4e", 0.318, 0.1161, 0.7481], ["C", "2a", 0, 0, 0]], "relaxed_in": "r²SCAN", "starting_structure": "a calculated one from the Alexandria database"}, "ground_state": {"method": "r²SCAN", "program": "dft", "energy_above_hull_meV_per_atom": 8, "magnetic_order": "ferromagnetic", "kind_of_order_is_decided_in_this_method": false}, "notes_on_the_results": {"notes": ["With 2% less and more volume (steps of 0.02 in ln V), and the shape and atoms relaxed, in the same magnetic order, the pressure changes by +0.71 and −0.70 GPa, which is a bulk modulus of 35.2 GPa. Each 1% of volume changes a by 0.50%, b by 0.13% and c by 0.45%, and the angles too.", "The integral of the spin density's size, which is 0.50 μB per atom, changes by −2.75% when squeezed and by +2.09% when stretched, so d ln m/d ln V is 1.21. The net moment changes by −0.103 and +0.080 μB per formula unit.", "Its elastic constants didn't settle whether the structure is mechanically stable, and these results are for it with its symmetry kept.", "The remaining notes are on the crystal's structure and ground state.", "The magnetic order is undecided, since a rougher run with opposed spins, which are slight within the atomic spheres, ended near or below parallel spins and wasn't followed up."]}, "run_times": {"this_property": ["r²SCAN relaxation in a fixed cell, 9 runs (18 atoms, 180 k-points, spin-polarised): from 96 s to 5.0 min (both of those: 3 steps) on 16 vCPUs, summing to 26 min."]}}